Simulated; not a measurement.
{"formula": "TlBa2InI6", "space_group": "R3", "property": "electric field gradients and quadrupole couplings", "method": {"name": "r²SCAN+rVV10", "program": "dft", "known_error": "In our tests on 74 crystals, 83 quadrupole couplings of various elements lay typically 10% from the measured ones, and within 25% four times in five, though small ones can be far off."}, "notes": ["The gradients are for atoms at rest. Vzz is the tensor's principal value of largest size. A coupling is the size of eQVzz/h, for the isotope's tabulated quadrupole moment Q (Stone, IAEA, INDC(NDS)-0833, 2021). A site's number counts its element's sites in the structure's order.", "Spin–orbit coupling is left out, which can move the gradients at and beside Tl, In and I. In our tests it moved some heavy elements' by next to nothing, and Bi's in Bi₂Se₃ by over half.", "We haven't compared a gradient at Tl with measurement, so the known error doesn't cover it.", "The remaining notes are on the crystal's structure and ground state.", "Without spin–orbit coupling, the gap in r²SCAN+rVV10 of a halide of Tl or Pb is typically about 10% too narrow.", "With spin–orbit coupling a gap in r²SCAN+rVV10 is usually too narrow, so it needn't be nearer the real one than the gap without."], "values": {"sites": {"Tl": {"Vzz_1e21_V_per_m2": 2.08, "asymmetry": 0.0}, "Ba1": {"Vzz_1e21_V_per_m2": 3.33, "asymmetry": 0.0, "isotope": "137Ba", "quadrupole_coupling_size_MHz": 19.0, "highest_NQR_line_MHz": 9.5}, "Ba2": {"Vzz_1e21_V_per_m2": 2.87, "asymmetry": 0.0, "isotope": "137Ba", "quadrupole_coupling_size_MHz": 16.4, "highest_NQR_line_MHz": 8.19}, "In": {"Vzz_1e21_V_per_m2": 0.65, "asymmetry": 0.0, "isotope": "115In", "quadrupole_coupling_size_MHz": 12.1, "highest_NQR_line_MHz": 2.01}, "I1": {"Vzz_1e21_V_per_m2": -7.1, "asymmetry": 0.31, "Vzz_axis": "at 76° to its shortest bond (to Ba)", "isotope": "127I", "quadrupole_coupling_size_MHz": 118, "highest_NQR_line_MHz": 34.8}, "I2": {"Vzz_1e21_V_per_m2": -7.13, "asymmetry": 0.51, "Vzz_axis": "at 75° to its shortest bond (to Ba)", "isotope": "127I", "quadrupole_coupling_size_MHz": 119, "highest_NQR_line_MHz": 34.0}}}, "structure": {"cell": {"a": 8.864, "c": 22}, "sites": [["Tl", "3a", 0, 0, 0], ["Ba", "3a", 0, 0, 0.2083], ["Ba", "3a", 0, 0, 0.7082], ["In", "3a", 0, 0, 0.5005], ["I", "9b", 0.0411, 0.3691, 0.772], ["I", "9b", 0.0425, 0.6703, 0.2704]], "relaxed_in": "r²SCAN+rVV10", "starting_structure": "a calculated one from the Alexandria database"}, "ground_state": {"method": "r²SCAN+rVV10", "program": "dft", "energy_above_hull_meV_per_atom": 96, "magnetic_order": "none"}, "notes_on_the_results": {"notes": ["By Löwdin's projections, I1's p orbital along the axis of Vzz holds 1.84 electrons, and the two across it 1.76 each on average; I2's p orbital along the axis of Vzz holds 1.84 electrons, and the two across it 1.76 each on average. These counts move charge from anions to cations, so they compare only between sites with like neighbours, and to about 0.03 electron. In our tests an imbalance of under 0.2 electron followed the gradient poorly."]}, "run_times": {"this_property": ["r²SCAN+rVV10 single point with electric field gradients (10 atoms, 98 k-points): 49 s on 4 vCPUs (Intel Xeon).", "r²SCAN+rVV10 single point (10 atoms, 98 k-points): 1.8 min on 4 vCPUs (Intel Xeon).", "Together these used 10 vCPU-minutes."]}}